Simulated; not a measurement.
{"formula": "ZnO2", "space_group": "Pa-3", "property": "point defect", "of": {"defect": "F on O's site"}, "method": {"name": "r²SCAN supercell at one k-point, searched from several starting structures in PBEsol, corrected for its size, and set against HSE06's band edges", "program": "VASP 6.6.1, with our DFT code for the band edges and the permittivity, and pydefect 0.10.1 for the correction", "known_error": "Twenty donors' levels were 0.15 eV from measured ones on average, but the seven deeper than 0.1 eV were 0.4 off and the worst 1.4, and localised holes were up to 0.8 eV too deep; formation energies were 0.5 eV off for Schottky and Frenkel pairs, nearly all in halides, and a like calculation of neutral oxygen vacancies was 0.8 eV off."}, "notes": ["Charges from +1 to −1 were calculated, in a supercell of 96 atoms whose images lie 9.7 Å apart. There, at one mean-value k-point, away from Γ, VASP relaxed seven defect structures with PBEsol, and then, with r²SCAN, the best at each charge that the defect held. A relaxation stops, often at its first step in the second functional, once it is predicted to gain under 4 meV more in the first or 8 meV in the second, and that gain is counted. One that runs out of steps may have up to 50 meV left. The size correction (after Kumagai and Oba) uses a static permittivity of 9.9.", "The remaining notes are on the crystal's structure and ground state.", "The gap in r²SCAN is typically 20 to 30% too narrow, by our tests."], "caution": "Some of these results are doubtful; see the notes after them.", "values": {"host_band_gap_eV": 4.47, "stable_charges": [0, -1], "further_charges_may_be_stable": true, "transition_levels": [{"charges": "0/-1", "above_valence_band_eV": 1.21, "below_conduction_band_eV": 3.26, "kind": "hole localised at the defect"}], "formation_energy_with_fermi_level_at_valence_band_top_eV": {"0": 0.66, "-1": 1.87}, "formation_energy_with_fermi_level_in_mid_gap_eV": -0.36, "growth_for_these_energies": {"chemical_potentials_from_elements_at_0_K_eV": {"F": -2.25, "O": 0.0}, "in_equilibrium_with": ["the phases into which the crystal would decompose, in its place", "solid ZnO from the Materials Project", "solid ZnF₂ from the Materials Project"]}, "unpaired_electrons": {"0": 1, "-1": 0}, "capture_of_a_carrier": {"charge_before": 0, "captures": "electron", "zero_phonon_line_eV": 3.26, "relaxation_energy_eV": 0.98, "mean_phonon_energy_meV": 47, "huang_rhys_factor": 21.1, "classical_barrier_to_nonradiative_capture_eV": 1.32, "emission_peak_if_radiative_eV": 2.28, "emission_width_at_300_K_eV": 0.59}}, "structure": {"cell": {"a": 4.873}, "sites": [["Zn", "4a", 0, 0, 0], ["O", "8c", 0.4122, 0.4122, 0.4122]], "relaxed_in": "r²SCAN", "starting_structure": "a calculated one from the Materials Project"}, "ground_state": {"method": "r²SCAN", "program": "our DFT code", "energy_above_hull_meV_per_atom": 213, "magnetic_order": "none"}, "notes_on_the_results": {"notes": ["Aligned by the mean electrostatic potential, HSE06's valence-band top lies 0.97 eV below r²SCAN's, and its conduction-band bottom 0.65 eV above r²SCAN's, whose gap is 2.86 eV with the supercell's settings. Unless it is said below, a deep level stays put while those edges move, so its depth changes by that edge's shift.", "At the level (0/−1) the hole is localised on a single O (one with 3 Zn neighbours). Its energy is taken from the orbital that it empties, in the distorted cell with that orbital filled, since r²SCAN would spread it out, and moves with the valence-band top from r²SCAN to HSE06. It isn't known whether the defect can turn positive, since no starting structure put a second hole into the first one's distortion.", "At a charge of −1, it has 3 Zn at 2.01 Å and 1 O at 2.43 Å, where O had 1 O at 1.48 Å and 3 Zn at 2.10 Å, and lies 0.5 Å off the site. At a charge of 0 the defect has the localised hole. 74% of its orbital is on one O, with 9% on one F nearby. The O's 3 bonds to Zn, of 1.90 Å, lengthen by 0.08 Å. Farther out, one F at 2.43 Å moves most, by 0.21 Å inwards.", "By these energies the crystal can't form from O₂ at 1000 K and 1 bar (−1.10 eV for O), so, of the growths that its competing phases allow, the one that needs the least of that gas is taken, whether or not it is the best. These energies put the crystal 204 meV per atom above its competing phases of other formulas, so it is taken as level with them, which narrows the chemical potentials' range or fixes them.", "At a charge of 0 the defect can capture an electron from the conduction-band bottom, which frees 3.26 eV. The atoms then move, by 2.0 amu^½ Å in mass-weighted distance, and give 0.98 eV to phonons, so the emission peaks at 2.28 eV. Of that relaxation, 0.34 eV is the correction for the cell's size, mostly for the ions' polarisation beyond it. The motion and its forces are only those within the cell. By the forces that set off that motion, the phonons' mean energy is 47 meV, and so the Huang–Rhys factor is 21. That makes the band 0.50 eV wide at half its height in the cold, and 0.59 eV at 300 K. The two states' parabolas cross 1.3 eV up, which is the classical barrier to capture without light. Any error in HSE06's gap passes into these energies. Stiff modes rule the phonons' mean energy, so the Huang–Rhys factor is a lower bound. The electron is taken from its band's edge, though by this method it first traps itself in this crystal, by at least 2.22 eV, which would lower the zero-phonon line by as much. In our tests in GaN, this method's emission peaks were 0.15 to 0.9 eV too low.", "Whether the perfect crystal traps a hole as deeply isn't known.", "With the Fermi level less than 2.60 eV below the conduction-band bottom its energy is below zero, so it would form until it had pushed the Fermi level back. No growth is in equilibrium with so unstable a crystal. Its own atoms' chemical potentials are on average 0.20 eV higher than those that are used, and one element's may be several times that, which would shift the formation energies, but not the levels.", "Only the nearest neighbours are listed, so longer bonds may be left out. HSE06 often makes so wide a gap too narrow, by a few tenths of an eV or, in the widest, by over 2 eV, so levels may lie further from one edge or both than is given, and one just inside the true gap may be missed. The edges' error also passes into the formation energies of charged states, and of those with a shallow or localised carrier.", "The remaining notes are on the crystal's structure and ground state.", "Learned potentials relaxed some other structures of this formula and put them higher, and DFT didn't calculate them, so one may still be lower."]}, "run_times": {"this_property": ["Our DFT code, r²SCAN single point (12 atoms, 5×5×5 k-mesh): 4 s on 4 vCPUs (AMD EPYC).", "Our DFT code, HSE06 single point with band energies, 2 runs (12 atoms, 5×5×5 k-mesh): 24 s (bands at 1 k-point) and 27 s (bands at 2 k-points) on 16 vCPUs.", "Our DFT code, r²SCAN single point with band energies (12 atoms, 250 k-points, bands at 4 k-points): 5 s on 4 vCPUs (AMD EPYC).", "Our DFT code, r²SCAN DFPT Γ-point phonons, permittivity and Born charges with their ground state (12 atoms, 5×5×5 k-mesh, further k-points of its own for the field's response): 15 s on 16 vCPUs (AMD EPYC).", "pydefect, finite-size charge corrections, 20 runs: 3 to 4 s each on 4 vCPUs (AMD EPYC), summing to 70 s.", "Its runs, timed or not, include those on the perfect crystal, and any on an element, but not those behind its hull of competing phases."]}}